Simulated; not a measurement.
{"formula": "MoC", "space_group": "P-6m2", "property": "relaxed structure and formation energy", "method": {"name": "r²SCAN", "program": "dft", "known_error": "On alloys and other crystals with few anions or none in our tests, it missed measured formation enthalpies by 0.05 eV per atom and volumes by 1.5% on average. Its competing phases and elements may have used any of our builds. Put on one zero, their energies agreed within 0.13 meV per atom in nine of ten, but about one magnetic run in fifty ended in another state."}, "notes": ["A learned potential took the relaxation's first steps, and DFT finished it. No distortion of lower symmetry was looked for, except any that an order of spins or orbitals brings, so the crystal may be unstable against one.", "The hull is built from a list of measured and predicted phases of these elements, in the same method. Most of those were relaxed by a learned potential and then loosely by DFT, which in a few left the potential's cell as it was.", "In our tests the cohesive energies of 22 transition metals missed by 0.4 eV per atom on average, and a compound carries its elements' errors in proportion.", "The states at the Fermi level are averaged over about 0.1 eV.", "The formation energy is relative to bcc Mo and graphite."], "values": {"formation_energy_eV_per_atom": -0.159, "energy_above_hull_meV_per_atom": 0, "cohesive_energy_eV_per_atom": 6.78, "band_gap_eV": 0.0, "states_at_fermi_level_per_eV_per_atom": 0.19, "unenhanced_sommerfeld_coefficient_mJ_per_K2_per_mol_of_atoms": 0.45, "density_g_per_cm3": 8.67, "volume_Å3_per_atom": 10.34, "magnetic_order": "none", "dimensions_of_bonding": 3, "is_polar": false, "nearest_neighbours_Å": {"Mo–C": 2.19}, "neighbours": {"Mo": "6 C at 2.19 Å and 8 Mo (2 at 2.82 and 6 at 2.91 Å) [MoC₆ trigonal prism]", "C": "6 Mo at 2.19 Å"}, "lowest_mixture_of_other_formulas": [{"formula": "Mo2C", "space_group": "Pbcn", "share_of_atoms": 0.75, "formation_energy_eV_per_atom": -0.132, "structure_is_from": "the Materials Project"}, {"formula": "C", "share_of_atoms": 0.25}], "energy_above_that_mixture_meV_per_atom": -59}, "measured": ["Measured on MoC (phase not stated): Sommerfeld coefficient 2.2 mJ/(K²·mol of atoms) (per mole of metal atoms; nearly stoichiometric, composition closest to 1:1).", "Measured on MoC (NaCl type, Fm-3m): band gap 0 eV (a metal, no gap).", "Measured: density 8.7 g/cm³ (γ, hexagonal).", "Measured: density 8.774 g/cm³ (WC type, 298 K, theoretical, from lattice constants).", "Measured: density 8.65 g/cm³ (γ, hexagonal).", "Measured: formation enthalpy -8.4 kJ/mol (simple hexagonal, 298 K)."], "structure": {"cell": {"a": 2.911, "c": 2.817}, "sites": [["Mo", "1a", 0, 0, 0], ["C", "1d", "1/3", "2/3", 0.5]], "relaxed_in": "r²SCAN", "before_relaxation": {"source": "a calculated one from the Materials Project", "space_group": "P-6m2", "cell": {"a": 2.912, "c": 2.82}, "sites": [["Mo", "1a", 0, 0, 0], ["C", "1d", "1/3", "2/3", 0.5]]}}, "notes_on_the_results": {"notes": ["Through its 6 C, Mo shares faces with 2 Mo, edges with 6 Mo, and corners with 12 Mo (Mo–C–Mo 135°).", "Learned potentials relaxed some other structures of this formula and put them higher, and DFT didn't calculate them. The nearest is in space group P6_3/mmc, and is estimated to lie about 235 meV per atom higher.", "The relaxed crystal is itself among the listed phases, one from the Materials Project, and the Materials Project or the COD lists a sample in its space group.", "No lower state came from starting with parallel spins.", "Its electrons could fill whole bands, but these overlap the next by at least 1.51 eV."]}, "run_times": {"relaxation_and_ground_state": ["r²SCAN single point, 4 runs (2 atoms): from 4 s (8×8×8 k-mesh, spin-polarised) to 7 s (15×15×15 k-mesh, spin-polarised, light settings) on 4 vCPUs (AMD EPYC), summing to 22 s.", "r²SCAN relaxation, 2 runs (2 atoms): 8 s (5,202 k-points, 6 steps) and 13 s (12,696 k-points, 4 steps) on 4 vCPUs (AMD EPYC).", "r²SCAN single point with band energies (2 atoms, 14×14×14 k-mesh, bands at 642 k-points): 8 s on 4 vCPUs (AMD EPYC).", "Together these used 3.4 vCPU-minutes."]}}